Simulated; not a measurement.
{"material": "amorphous Al₀.₆B₀.₄O₁.₅ on Si", "family": "amorphous insulators on silicon, germanium and other cubic channels", "design": {"channel": "Si", "host": "Al", "guest": "B", "share": 0.4, "nitrogen": 0}, "what": "one periodic stack of amorphous Al₀.₆B₀.₄O₁.₅ and Si(001), with two interfaces", "formula": "Al34B22O100Si88", "method": "A stack is periodic, with two abrupt interfaces on Si(001), and has no native oxide, interlayer, hydrogen or fixed charge. The insulator has just enough extra anions to take the electrons of the faces' cut bonds. The insulator was melted and quenched between the faces by the learned potential PET-MAD, with every mass set to 25 u, under restraints that keep the channel whole, its back bonds free of anions, the anions apart and the film unpolarised. Then r²SCAN relaxed it for up to about eight steps at one k-point, with the channel's inner planes held, and lined up the two sides by the potentials at their atoms. The insulator's edges are medians over 6 cells of the glass alone, which PET-MAD quenched and r²SCAN relaxed. They are from PBE0 with 1/ε∞ of exact exchange, in one snapshot of PET-MAD's zero-point and 300 K vibrations. The channel's edges are HSE06's at r²SCAN's lattice, with the valence edge raised as spin–orbit coupling raises r²SCAN's. The code is our DFT code, but for the channel's lattice and spin–orbit shift and the glass's ε∞, which are VASP's.", "check_against_measurements": {"summary": "This method failed its check, against internal photoemission from one group on 12 channels and photoemission from seven groups on silicon. Between channels, a change in the insulator's conduction edge over the channel's valence edge was 0.68 eV off (root mean square), where 0.5 was allowed and predicting no change gives 0.70. A change of insulator was 0.69 eV off for electrons, against 0.64, and 0.87 for holes, against 0.92. Without silica, both were about twice as far off as predicting no change. Against internal photoemission, the conduction edges of insulators other than silica lay 0.5 eV too low on silicon, on average, and 0.5 eV too high on germanium. Barriers for holes were 0.7 eV too high on average, and Al₂O₃'s and HfO₂'s on silicon 0.9 to 2.3 eV too high. Nine of the alloy channels weren't compared, SiGe among them. The channel's gap, which the barrier for electrons subtracts, is unchecked, as are the density, the permittivity and the bonds.", "properties": {}}, "caveats": ["The potential feels no long-range field, and it sets where the ions near the interface end up, and so the interface's dipole. Melting eight pairs again in r²SCAN moved their mean barriers by up to 0.7 eV, and the standard errors leave that out.", "A stack has a gap if r²SCAN gives it over 0.3 eV at its one k-point. The others are averaged in, and the mean is unsound if they are the majority.", "By our own rule, a cell is partly crystallised if its cations' strongest Bragg peak is over half a perfect crystal's. Glassy ones have 0.15 to 0.4 of it, and some lie between.", "The hybrid's gaps of these glasses can miss those of real films by about 2 eV either way. Silica's is 9.9 eV against a measured 8.9 (Afanas'ev and Stesmans, 2000)."], "why_null": "On silicon, melts by this potential put the conduction edges of Al₂O₃, AlN and ZrO₂ 0.9 to 1.7 eV below those from internal photoemission, so such melts' barriers are left null where the cations are mostly Al or mostly Zr.", "against_photoemission": "This very pair wasn't compared. In the check's Al₂O₃ on Si, the insulator's conduction edge over the channel's valence edge is 1.37 eV below the median of 4 series of measurements (whose values span 0.6 eV), and the barrier for holes is 1.87 eV above the median of 6 series of measurements (whose values span 1.0 eV). This design may miss by another amount.", "this_stack": {"electron_barrier_ev": null, "hole_barrier_ev": null, "r2scan_gap_at_one_k_point_ev": 1.21}, "mean_of_all_stacks": {"electron_barrier_ev": null, "hole_barrier_ev": null, "percent_with_a_gap": 90.0}, "partly_crystallised": false, "strongest_bragg_peak_of_the_cations": 0.198, "mean_atom_of_the_channel_faces": {"bonds_to_insulator_anions": 2.0, "bonds_to_insulator_cations": 0.062, "bonds_along_the_face": 0.0, "share_with_under_four_bonds": 0.0}, "largest_force_left_ev_angstrom": 0.142, "quench_ps": 13.8, "structure_from_learned_potential": {"lattice_angstrom": [[10.88, 0.0, 0.0], [0.0, 10.88, 0.0], [0.0, 0.0, 32.906]], "sites_fractional": [["Si", 0.9711, 0.9777, 0.4156], ["Si", 0.281, 0.284, 0.4131], ["Si", 0.9916, 0.5126, 0.4103], ["Si", 0.2987, 0.7896, 0.4191], ["Si", 0.4971, 0.0013, 0.4056], ["Si", 0.6954, 0.2104, 0.4189], ["Si", 0.4989, 0.4753, 0.4111], ["Si", 0.7634, 0.7731, 0.4146], ["Si", 0.1221, 0.3781, 0.3732], ["Si", 0.3695, 0.1328, 0.3699], ["Si", 0.1298, 0.8751, 0.3779], ["Si", 0.3846, 0.6309, 0.3765], ["Si", 0.6234, 0.3591, 0.3696], ["Si", 0.8636, 0.124, 0.3765], ["Si", 0.6281, 0.8748, 0.3695], ["Si", 0.8687, 0.6341, 0.37], ["Si", 0.997, 0.2473, 0.3331], ["Si", 0.2447, 0.9999, 0.3318], ["Si", 0.0051, 0.7536, 0.3318], ["Si", 0.2518, 0.5059, 0.3331], ["Si", 0.4969, 0.2468, 0.3278], ["Si", 0.7516, 0.0026, 0.3302], ["Si", 0.5016, 0.7481, 0.3306], ["Si", 0.748, 0.4978, 0.3313], ["Si", 0.125, 0.125, 0.2893], ["Si", 0.375, 0.375, 0.2893], ["Si", 0.125, 0.625, 0.2893], ["Si", 0.375, 0.875, 0.2893], ["Si", 0.625, 0.125, 0.2893], ["Si", 0.875, 0.375, 0.2893], ["Si", 0.625, 0.625, 0.2893], ["Si", 0.875, 0.875, 0.2893], ["Si", 0.0, 0.0, 0.248], ["Si", 0.25, 0.25, 0.248], ["Si", 0.0, 0.5, 0.248], ["Si", 0.25, 0.75, 0.248], ["Si", 0.5, 0.0, 0.248], ["Si", 0.75, 0.25, 0.248], ["Si", 0.5, 0.5, 0.248], ["Si", 0.75, 0.75, 0.248], ["Si", 0.125, 0.375, 0.2066], ["Si", 0.375, 0.125, 0.2066], ["Si", 0.125, 0.875, 0.2066], ["Si", 0.375, 0.625, 0.2066], ["Si", 0.625, 0.375, 0.2066], ["Si", 0.875, 0.125, 0.2066], ["Si", 0.625, 0.875, 0.2066], ["Si", 0.875, 0.625, 0.2066], ["Si", 0.0, 0.25, 0.1653], ["Si", 0.25, 0.0, 0.1653], ["Si", 0.0, 0.75, 0.1653], ["Si", 0.25, 0.5, 0.1653], ["Si", 0.5, 0.25, 0.1653], ["Si", 0.75, 0.0, 0.1653], ["Si", 0.5, 0.75, 0.1653], ["Si", 0.75, 0.5, 0.1653], ["Si", 0.125, 0.125, 0.124], ["Si", 0.375, 0.375, 0.124], ["Si", 0.125, 0.625, 0.124], ["Si", 0.375, 0.875, 0.124], ["Si", 0.625, 0.125, 0.124], ["Si", 0.875, 0.375, 0.124], ["Si", 0.625, 0.625, 0.124], ["Si", 0.875, 0.875, 0.124], ["Si", 0.9981, 0.0014, 0.0802], ["Si", 0.2504, 0.2509, 0.083], ["Si", 0.9983, 0.4995, 0.0822], ["Si", 0.2497, 0.7539, 0.0812], ["Si", 0.4997, 0.9983, 0.0828], ["Si", 0.754, 0.2518, 0.0831], ["Si", 0.4975, 0.5011, 0.0826], ["Si", 0.7577, 0.7479, 0.0821], ["Si", 0.1286, 0.3792, 0.0419], ["Si", 0.3697, 0.1202, 0.0422], ["Si", 0.1251, 0.8765, 0.0378], ["Si", 0.3777, 0.6294, 0.04], ["Si", 0.6301, 0.3787, 0.0436], ["Si", 0.8824, 0.1413, 0.0385], ["Si", 0.6379, 0.8818, 0.043], ["Si", 0.8779, 0.6211, 0.0384], ["Si", 0.028, 0.2502, 0.9949], ["Si", 0.2248, 0.0276, 0.9962], ["Si", 0.0269, 0.723, 0.9976], ["Si", 0.2342, 0.5185, 0.9997], ["Si", 0.5153, 0.2358, 0.0079], ["Si", 0.7349, 0.0334, 0.0017], ["Si", 0.5307, 0.7402, 0.0044], ["Si", 0.7239, 0.5212, 0.9984], ["O", 0.9468, 0.1447, 0.8937], ["B", 0.1057, 0.2302, 0.7442], ["O", 0.4137, 0.6826, 0.8218], ["Al", 0.3728, 0.685, 0.8734], ["B", 0.6098, 0.8877, 0.7718], ["O", 0.2582, 0.6834, 0.6635], ["O", 0.6052, 0.516, 0.4457], ["Al", 0.0933, 0.5585, 0.8704], ["Al", 0.3446, 0.3071, 0.7681], ["O", 0.0224, 0.0472, 0.4565], ["O", 0.7866, 0.6256, 0.8365], ["Al", 0.893, 0.6726, 0.6165], ["B", 0.5695, 0.3698, 0.8704], ["O", 0.891, 0.4427, 0.5232], ["Al", 0.1859, 0.8302, 0.5508], ["O", 0.702, 0.5609, 0.5048], ["O", 0.8689, 0.8738, 0.4289], ["O", 0.9254, 0.8724, 0.8942], ["O", 0.2166, 0.6729, 0.5343], ["O", 0.3365, 0.877, 0.5331], ["O", 0.779, 0.5544, 0.5981], ["O", 0.6258, 0.4463, 0.7613], ["Al", 0.638, 0.5183, 0.6242], ["Al", 0.7935, 0.418, 0.7587], ["O", 0.4338, 0.4447, 0.7935], ["O", 0.5439, 0.4628, 0.5856], ["O", 0.3892, 0.842, 0.8979], ["Al", 0.8093, 0.5652, 0.5446], ["B", 0.8707, 0.0512, 0.6517], ["Al", 0.6314, 0.1566, 0.7732], ["O", 0.6181, 0.84, 0.6926], ["B", 0.7247, 0.3831, 0.9236], ["O", 0.3411, 0.1123, 0.8693], ["O", 0.4539, 0.6512, 0.9175], ["O", 0.9957, 0.7531, 0.7792], ["Al", 0.9596, 0.2995, 0.9017], ["O", 0.8914, 0.4571, 0.4419], ["O", 0.279, 0.4482, 0.9583], ["O", 0.3922, 0.0922, 0.6002], ["B", 0.4296, 0.2182, 0.6916], ["O", 0.8812, 0.4076, 0.7116], ["O", 0.6451, 0.4531, 0.6714], ["O", 0.0532, 0.3984, 0.866], ["O", 0.7711, 0.0149, 0.9534], ["O", 0.6264, 0.6341, 0.9904], ["B", 0.4477, 0.7693, 0.9289], ["O", 0.7207, 0.2843, 0.4606], ["O", 0.0342, 0.8636, 0.5434], ["Al", 0.8848, 0.5681, 0.699], ["O", 0.4855, 0.8464, 0.6002], ["Al", 0.1989, 0.5153, 0.5517], ["O", 0.701, 0.1437, 0.8204], ["O", 0.2289, 0.2255, 0.7412], ["O", 0.4879, 0.8501, 0.76], ["Al", 0.106, 0.9317, 0.6343], ["B", 0.0555, 0.4537, 0.6267], ["O", 0.4849, 0.8206, 0.964], ["Al", 0.303, 0.547, 0.8097], ["B", 0.5583, 0.439, 0.796], ["O", 0.2265, 0.219, 0.4537], ["B", 0.4937, 0.725, 0.5991], ["O", 0.4559, 0.1862, 0.7863], ["O", 0.3924, 0.8427, 0.6862], ["O", 0.2134, 0.1082, 0.642], ["B", 0.6514, 0.0615, 0.8461], ["Al", 0.5068, 0.9532, 0.7133], ["O", 0.7462, 0.2488, 0.7464], ["O", 0.0182, 0.7815, 0.6279], ["O", 0.5467, 0.9977, 0.8364], ["O", 0.6126, 0.4304, 0.9024], ["O", 0.967, 0.7804, 0.957], ["O", 0.2199, 0.412, 0.7949], ["Al", 0.4059, 0.0638, 0.8211], ["B", 0.3315, 0.1457, 0.6313], ["O", 0.2171, 0.6898, 0.7834], ["O", 0.6217, 0.4191, 0.8322], ["Al", 0.5416, 0.4573, 0.7112], ["O", 0.6936, 0.7209, 0.4542], ["O", 0.0352, 0.2673, 0.7753], ["Al", 0.7992, 0.6965, 0.7911], ["O", 0.7623, 0.465, 0.9559], ["B", 0.0036, 0.4015, 0.5109], ["B", 0.4473, 0.5178, 0.5692], ["Al", 0.0511, 0.3913, 0.8092], ["O", 0.4843, 0.1142, 0.9206], ["O", 0.3872, 0.3836, 0.4279], ["O", 0.6091, 0.1223, 0.9897], ["Al", 0.0856, 0.1817, 0.4713], ["Al", 0.3575, 0.8042, 0.7908], ["B", 0.0929, 0.6749, 0.7924], ["O", 0.3098, 0.9438, 0.8069], ["O", 0.0198, 0.6749, 0.7129], ["O", 0.8116, 0.9439, 0.6483], ["Al", 0.7876, 0.4721, 0.846], ["O", 0.3816, 0.2411, 0.654], ["O", 0.5945, 0.0987, 0.429], ["O", 0.5053, 0.673, 0.4886], ["B", 0.2764, 0.8013, 0.677], ["O", 0.123, 0.135, 0.9883], ["Al", 0.3762, 0.7293, 0.5111], ["Al", 0.5093, 0.72, 0.6825], ["Al", 0.3736, 0.9453, 0.5827], ["B", 0.9683, 0.7638, 0.5317], ["O", 0.4006, 0.9018, 0.4289], ["Al", 0.7779, 0.8347, 0.6844], ["O", 0.8265, 0.1562, 0.6679], ["O", 0.2207, 0.8977, 0.5978], ["O", 0.6967, 0.8166, 0.7867], ["O", 0.1009, 0.4982, 0.5915], ["O", 0.4969, 0.2718, 0.8661], ["O", 0.9985, 0.5524, 0.6501], ["B", 0.9735, 0.7758, 0.9144], ["O", 0.0324, 0.1968, 0.709], ["O", 0.7052, 0.0422, 0.8844], ["B", 0.6179, 0.6315, 0.4744], ["O", 0.0298, 0.6764, 0.8967], ["O", 0.0581, 0.3374, 0.6392], ["O", 0.107, 0.4824, 0.508], ["O", 0.2543, 0.5788, 0.8631], ["O", 0.3344, 0.2886, 0.9137], ["B", 0.9694, 0.7673, 0.7376], ["O", 0.8748, 0.4101, 0.8051], ["O", 0.9865, 0.707, 0.4961], ["O", 0.0191, 0.2799, 0.5041], ["O", 0.4489, 0.3211, 0.9741], ["O", 0.8116, 0.6837, 0.6651], ["Al", 0.1238, 0.6395, 0.4804], ["O", 0.2643, 0.7351, 0.4659], ["O", 0.8257, 0.3939, 0.8908], ["O", 0.9983, 0.3191, 0.9534], ["O", 0.3465, 0.4632, 0.554], ["O", 0.4446, 0.6545, 0.5674], ["B", 0.3547, 0.3515, 0.9483], ["Al", 0.6466, 0.1204, 0.9307], ["O", 0.1341, 0.6226, 0.9851], ["Al", 0.0972, 0.6956, 0.6657], ["O", 0.8889, 0.7049, 0.5598], ["O", 0.9967, 0.056, 0.6388], ["O", 0.465, 0.103, 0.7022], ["O", 0.5491, 0.6641, 0.6318], ["O", 0.4444, 0.3225, 0.7182], ["Al", 0.0834, 0.1908, 0.6573], ["Al", 0.8626, 0.0163, 0.9034], ["O", 0.6274, 0.0031, 0.7522], ["O", 0.2737, 0.9867, 0.9524], ["O", 0.0579, 0.5771, 0.8156], ["O", 0.8124, 0.5944, 0.7485], ["Al", 0.7546, 0.4391, 0.4691], ["O", 0.8847, 0.8464, 0.7252], ["O", 0.4773, 0.6007, 0.7137], ["B", 0.4148, 0.2067, 0.8929], ["Al", 0.8674, 0.2433, 0.7096], ["Al", 0.365, 0.0027, 0.9104], ["O", 0.1686, 0.8688, 0.6806], ["O", 0.0999, 0.5929, 0.4311], ["O", 0.7129, 0.2607, 0.9346]]}, "structure_after_r2scan": {"lattice_angstrom": [[10.88, 0.0, 0.0], [0.0, 10.88, 0.0], [0.0, 0.0, 32.906]], "sites_fractional": [["Si", 0.9688, 0.9764, 0.4151], ["Si", 0.2793, 0.2819, 0.4127], ["Si", 0.9883, 0.5099, 0.4108], ["Si", 0.2966, 0.7903, 0.4177], ["Si", 0.4952, 0.0001, 0.4047], ["Si", 0.692, 0.2079, 0.4168], ["Si", 0.4924, 0.4752, 0.4089], ["Si", 0.7629, 0.7721, 0.4138], ["Si", 0.1189, 0.3755, 0.3739], ["Si", 0.3676, 0.1319, 0.3696], ["Si", 0.1276, 0.8749, 0.3777], ["Si", 0.3807, 0.6317, 0.3755], ["Si", 0.6202, 0.3586, 0.3687], ["Si", 0.8612, 0.1223, 0.3763], ["Si", 0.6266, 0.8731, 0.3694], ["Si", 0.8672, 0.6316, 0.3703], ["Si", 0.9956, 0.2458, 0.3329], ["Si", 0.2436, 0.9987, 0.3314], ["Si", 0.0036, 0.7521, 0.3317], ["Si", 0.2488, 0.5035, 0.333], ["Si", 0.4949, 0.245, 0.3272], ["Si", 0.75, 0.0009, 0.3299], ["Si", 0.5008, 0.7475, 0.33], ["Si", 0.7471, 0.4967, 0.3308], ["Si", 0.125, 0.125, 0.2893], ["Si", 0.375, 0.375, 0.2893], ["Si", 0.125, 0.625, 0.2893], ["Si", 0.375, 0.875, 0.2893], ["Si", 0.625, 0.125, 0.2893], ["Si", 0.875, 0.375, 0.2893], ["Si", 0.625, 0.625, 0.2893], ["Si", 0.875, 0.875, 0.2893], ["Si", 0.0, 0.0, 0.248], ["Si", 0.25, 0.25, 0.248], ["Si", 0.0, 0.5, 0.248], ["Si", 0.25, 0.75, 0.248], ["Si", 0.5, 0.0, 0.248], ["Si", 0.75, 0.25, 0.248], ["Si", 0.5, 0.5, 0.248], ["Si", 0.75, 0.75, 0.248], ["Si", 0.125, 0.375, 0.2066], ["Si", 0.375, 0.125, 0.2066], ["Si", 0.125, 0.875, 0.2066], ["Si", 0.375, 0.625, 0.2066], ["Si", 0.625, 0.375, 0.2066], ["Si", 0.875, 0.125, 0.2066], ["Si", 0.625, 0.875, 0.2066], ["Si", 0.875, 0.625, 0.2066], ["Si", 0.0, 0.25, 0.1653], ["Si", 0.25, 0.0, 0.1653], ["Si", 0.0, 0.75, 0.1653], ["Si", 0.25, 0.5, 0.1653], ["Si", 0.5, 0.25, 0.1653], ["Si", 0.75, 0.0, 0.1653], ["Si", 0.5, 0.75, 0.1653], ["Si", 0.75, 0.5, 0.1653], ["Si", 0.125, 0.125, 0.124], ["Si", 0.375, 0.375, 0.124], ["Si", 0.125, 0.625, 0.124], ["Si", 0.375, 0.875, 0.124], ["Si", 0.625, 0.125, 0.124], ["Si", 0.875, 0.375, 0.124], ["Si", 0.625, 0.625, 0.124], ["Si", 0.875, 0.875, 0.124], ["Si", 0.999, 0.9995, 0.0807], ["Si", 0.2513, 0.2493, 0.0832], ["Si", 0.9986, 0.4987, 0.0824], ["Si", 0.2507, 0.7518, 0.0816], ["Si", 0.5006, 0.9975, 0.083], ["Si", 0.7548, 0.2506, 0.0833], ["Si", 0.4985, 0.4999, 0.083], ["Si", 0.7584, 0.7461, 0.0821], ["Si", 0.1285, 0.3766, 0.0424], ["Si", 0.3696, 0.1178, 0.0422], ["Si", 0.1242, 0.8726, 0.0383], ["Si", 0.3777, 0.6264, 0.0402], ["Si", 0.6299, 0.3766, 0.044], ["Si", 0.8835, 0.1384, 0.039], ["Si", 0.6366, 0.8788, 0.043], ["Si", 0.8775, 0.6178, 0.0378], ["Si", 0.0303, 0.2452, 0.9962], ["Si", 0.2245, 0.0226, 0.9979], ["Si", 0.0282, 0.7186, 0.9979], ["Si", 0.2344, 0.5146, 0.0007], ["Si", 0.5154, 0.2339, 0.0087], ["Si", 0.7352, 0.0309, 0.0029], ["Si", 0.5314, 0.735, 0.0049], ["Si", 0.7231, 0.5163, 0.9986], ["O", 0.9458, 0.1353, 0.8939], ["B", 0.0978, 0.2245, 0.7435], ["O", 0.4137, 0.6725, 0.8221], ["Al", 0.3714, 0.6757, 0.8736], ["B", 0.5979, 0.8829, 0.7721], ["O", 0.2499, 0.6704, 0.6657], ["O", 0.5997, 0.5181, 0.4437], ["Al", 0.0902, 0.5511, 0.87], ["Al", 0.336, 0.2963, 0.769], ["O", 0.0202, 0.0461, 0.4558], ["O", 0.7583, 0.6115, 0.8368], ["Al", 0.8854, 0.6654, 0.6163], ["B", 0.5705, 0.3586, 0.8677], ["O", 0.9074, 0.4423, 0.5321], ["Al", 0.187, 0.8215, 0.5513], ["O", 0.7047, 0.5519, 0.5031], ["O", 0.8681, 0.8715, 0.429], ["O", 0.9191, 0.8643, 0.894], ["O", 0.2211, 0.6681, 0.5339], ["O", 0.3365, 0.8724, 0.5338], ["O", 0.7717, 0.5503, 0.5976], ["O", 0.6186, 0.4348, 0.7584], ["Al", 0.6345, 0.5055, 0.6233], ["Al", 0.7876, 0.4085, 0.7605], ["O", 0.4274, 0.4362, 0.7917], ["O", 0.5432, 0.4491, 0.5847], ["O", 0.3857, 0.831, 0.8981], ["Al", 0.8081, 0.5588, 0.5439], ["B", 0.8613, 0.0419, 0.6525], ["Al", 0.626, 0.1471, 0.7744], ["O", 0.6108, 0.8275, 0.6936], ["B", 0.7324, 0.377, 0.9231], ["O", 0.3388, 0.1018, 0.871], ["O", 0.4525, 0.6394, 0.9172], ["O", 0.0108, 0.753, 0.7771], ["Al", 0.9675, 0.2891, 0.9024], ["O", 0.8904, 0.4588, 0.4446], ["O", 0.2791, 0.4406, 0.9596], ["O", 0.3857, 0.0787, 0.6025], ["B", 0.4157, 0.2062, 0.6917], ["O", 0.8727, 0.4009, 0.7125], ["O", 0.6378, 0.4364, 0.6701], ["O", 0.0562, 0.3897, 0.8653], ["O", 0.7703, 0.012, 0.9541], ["O", 0.6266, 0.6295, 0.9897], ["B", 0.4469, 0.7575, 0.929], ["O", 0.7158, 0.2829, 0.4587], ["O", 0.0348, 0.8574, 0.5466], ["Al", 0.8749, 0.5599, 0.6994], ["O", 0.4865, 0.8343, 0.6011], ["Al", 0.205, 0.5094, 0.5505], ["O", 0.6978, 0.1329, 0.821], ["O", 0.2207, 0.2135, 0.7423], ["O", 0.4774, 0.8442, 0.7599], ["Al", 0.1029, 0.9225, 0.6344], ["B", 0.0566, 0.4449, 0.6254], ["O", 0.4855, 0.8114, 0.9633], ["Al", 0.3006, 0.5369, 0.8097], ["B", 0.5511, 0.4252, 0.7929], ["O", 0.2265, 0.216, 0.4534], ["B", 0.494, 0.7123, 0.5992], ["O", 0.4491, 0.1769, 0.7876], ["O", 0.3866, 0.8303, 0.6857], ["O", 0.1987, 0.0932, 0.6404], ["B", 0.648, 0.0514, 0.847], ["Al", 0.4981, 0.9422, 0.7125], ["O", 0.7423, 0.2383, 0.7476], ["O", 0.0104, 0.7735, 0.6294], ["O", 0.5433, 0.9881, 0.8362], ["O", 0.6323, 0.4323, 0.8934], ["O", 0.971, 0.7752, 0.9564], ["O", 0.2151, 0.4019, 0.7949], ["Al", 0.4001, 0.0531, 0.8228], ["B", 0.3182, 0.1318, 0.6317], ["O", 0.2212, 0.6761, 0.7826], ["O", 0.615, 0.393, 0.8272], ["Al", 0.5336, 0.4438, 0.7094], ["O", 0.6953, 0.7195, 0.4542], ["O", 0.0252, 0.268, 0.7734], ["Al", 0.7657, 0.6793, 0.7914], ["O", 0.7583, 0.4597, 0.9555], ["B", 0.0071, 0.3992, 0.5126], ["B", 0.4502, 0.5073, 0.567], ["Al", 0.0435, 0.3866, 0.8095], ["O", 0.4819, 0.1027, 0.9218], ["O", 0.3844, 0.3834, 0.4275], ["O", 0.6111, 0.1216, 0.9902], ["Al", 0.0837, 0.1812, 0.4697], ["Al", 0.3523, 0.7935, 0.7919], ["B", 0.0956, 0.6673, 0.7909], ["O", 0.3047, 0.9323, 0.8089], ["O", 0.0105, 0.6597, 0.7125], ["O", 0.7978, 0.9374, 0.6506], ["Al", 0.7727, 0.4606, 0.8503], ["O", 0.3604, 0.2296, 0.6552], ["O", 0.5918, 0.0967, 0.4284], ["O", 0.5083, 0.6733, 0.4895], ["B", 0.269, 0.7892, 0.6779], ["O", 0.1247, 0.1306, 0.988], ["Al", 0.3747, 0.7289, 0.5082], ["Al", 0.5034, 0.7078, 0.6822], ["Al", 0.3737, 0.9321, 0.5837], ["B", 0.9676, 0.7596, 0.5335], ["O", 0.3992, 0.9008, 0.429], ["Al", 0.7709, 0.8235, 0.6855], ["O", 0.8228, 0.151, 0.6677], ["O", 0.2218, 0.8812, 0.5995], ["O", 0.6834, 0.8108, 0.7872], ["O", 0.122, 0.4901, 0.5942], ["O", 0.4941, 0.2646, 0.8695], ["O", 0.9921, 0.5419, 0.6476], ["B", 0.9706, 0.7687, 0.9141], ["O", 0.0263, 0.1904, 0.7083], ["O", 0.701, 0.033, 0.8852], ["B", 0.618, 0.6313, 0.4733], ["O", 0.0235, 0.6689, 0.8952], ["O", 0.0493, 0.327, 0.6371], ["O", 0.112, 0.4792, 0.5074], ["O", 0.2514, 0.5711, 0.8625], ["O", 0.3287, 0.2754, 0.9162], ["B", 0.9671, 0.7565, 0.7379], ["O", 0.8659, 0.4052, 0.8076], ["O", 0.9885, 0.7032, 0.4982], ["O", 0.0184, 0.2792, 0.5028], ["O", 0.4554, 0.3173, 0.9727], ["O", 0.804, 0.6735, 0.6654], ["Al", 0.1232, 0.6355, 0.48], ["O", 0.2633, 0.7337, 0.465], ["O", 0.8373, 0.3858, 0.8927], ["O", 0.0012, 0.3118, 0.9539], ["O", 0.3521, 0.4551, 0.5495], ["O", 0.4482, 0.6432, 0.5675], ["B", 0.3541, 0.3437, 0.9495], ["Al", 0.6441, 0.1141, 0.9319], ["O", 0.1358, 0.6188, 0.9847], ["Al", 0.0892, 0.6817, 0.6652], ["O", 0.8833, 0.7019, 0.5606], ["O", 0.9862, 0.0419, 0.6392], ["O", 0.4527, 0.0908, 0.7012], ["O", 0.5453, 0.6503, 0.6325], ["O", 0.4346, 0.31, 0.718], ["Al", 0.0695, 0.1805, 0.6557], ["Al", 0.8593, 0.0086, 0.9046], ["O", 0.6179, 0.9963, 0.7519], ["O", 0.2715, 0.9758, 0.9541], ["O", 0.0544, 0.571, 0.8142], ["O", 0.801, 0.5862, 0.7493], ["Al", 0.7421, 0.4389, 0.4632], ["O", 0.8785, 0.8327, 0.7258], ["O", 0.4712, 0.5877, 0.713], ["B", 0.4112, 0.1962, 0.8953], ["Al", 0.8609, 0.2372, 0.7099], ["Al", 0.3624, 0.9911, 0.9124], ["O", 0.1633, 0.8589, 0.6811], ["O", 0.0966, 0.5919, 0.4311], ["O", 0.7038, 0.2574, 0.9322]]}, "definitions": "The barrier for holes is the channel's valence edge less the insulator's, and that for electrons is the insulator's conduction edge less the channel's. By our own rule, the glass's valence edge passes over one filled level for every 20 anions, which in oxides usually puts it 0.2 to 0.7 eV under the highest, and with nitrogen can put it further. Its conduction edge passes over up to as many empty levels that are spread over fewer than ten atoms.", "run_times": ["r²SCAN and HSE06 on the channel's crystal in our DFT code (8 atoms): 26 s on 16 vCPUs (Intel Xeon).", "melt, quench and vibrations of the glass with PET-MAD, 6 runs (125 atoms): 1,230 to 2,895 s each on 4 vCPUs (AMD EPYC, Intel Xeon).", "r²SCAN relaxation of the glass in our DFT code, 6 runs (125 atoms): 151 to 278 s each on 16 vCPUs (AMD EPYC).", "levels of the glass in our DFT code, once with HSE06 and twice with dielectric-dependent PBE0, 6 runs (125 atoms): 172 to 465 s each on 16 vCPUs (AMD EPYC, Intel Xeon).", "melt and quench of the insulator on the channel with PET-MAD, 10 runs (244 atoms): 619 to 1,450 s each on 16 vCPUs (AMD EPYC, Intel Xeon).", "r²SCAN relaxation of the stack in our DFT code, 10 runs (244 atoms): 80 to 220 s each on 16 vCPUs (AMD EPYC, Intel Xeon)."]}